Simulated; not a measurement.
{"formula": "BaCeCuSe3", "space_group": "Cmcm", "property": "effective masses", "method": {"name": "r²SCAN+rVV10 without spin–orbit coupling or phonons, as the bare bands' conductivity masses, averaged over each edge's carriers at 300 K", "program": "The DFT code and BoltzTraP2 26.3.1", "known_error": "We have no test on magnets or on bands as narrow as its holes', whose masses depend strongly on the functional, and whose real carriers often hop as small polarons."}, "notes": ["A carrier's mass is the harmonic mean over directions.", "The distance to the next band is the least at one k-point, among the states within 0.1 eV of the edge.", "The moments are held in their order, which a real crystal may have lost at 300 K. Another order, even of nearly the same energy, can halve or double a heavy mass.", "Values are capped at 50 mₑ. A heavier mass is only rough, and the interpolation's noise can make it far too light.", "The remaining notes are on the crystal's structure and ground state.", "r²SCAN leaves the 4f electron of trivalent Ce at the Fermi level, which can make an insulator a metal. A partly filled 4f shell has several states in r²SCAN, and a calculation can end in one that is up to 0.1 eV per atom above the lowest.", "Beside the open 4f shell of trivalent Ce, Eu or Yb, the gap in r²SCAN+rVV10 usually opens at the 4f levels, and was 4 to 8 times too narrow in our tests on five oxides.", "r²SCAN+rVV10 can choose the wrong magnetic order, or give one to a crystal that really has none."], "caution": "Some of these results are doubtful; see the notes after them.", "values": {"electron_mass_mₑ": 0.68, "electron_masses_by_direction_mₑ": {"along a": 0.44, "along b": 0.81, "along c": 1.1}, "electron_density_of_states_mass_mₑ": 0.72, "effective_density_of_conduction_states_at_300_K_per_cm3": 1.5e+19, "distance_to_the_next_conduction_band_of_its_spin_eV": 0.35, "hole_mass_mₑ": "over 50", "hole_masses_by_direction_mₑ": {"along a": "over 50", "along c": "over 50", "along b": "over 50"}, "hole_density_of_states_mass_mₑ": 31, "effective_density_of_valence_states_at_300_K_per_cm3": 4.3e+21, "distance_to_the_next_valence_band_of_its_spin_eV": 0.0}, "structure": {"cell": {"a": 4.252, "b": 13.88, "c": 11.006}, "sites": [["Ba", "4c", 0, 0.2547, 0.25], ["Ce", "4a", 0, 0, 0], ["Cu", "4c", 0, 0.5335, 0.25], ["Se", "4c", 0, 0.932, 0.25], ["Se", "8f", 0, 0.3615, 0.5706]], "relaxed_in": "r²SCAN+rVV10", "starting_structure": "a calculated one from the Open Quantum Materials Database"}, "ground_state": {"method": "r²SCAN+rVV10", "program": "dft", "energy_above_hull_meV_per_atom": 0, "magnetic_order": "antiferromagnetic", "kind_of_order_is_decided_in_this_method": false}, "notes_on_the_results": {"notes": ["Holes: 180 mₑ along a, 480 along c and 580 along b, with a harmonic mean of 320. Their density-of-states mass, with all bands and valleys, is 30.6 mₑ. At the edge's own wavevector, the next band of its spin lies 0.02 eV lower. Among the states within 0.1 eV of the edge, that vertical distance falls to zero.", "The gap of these bands, 0.45 eV, is well under HSE06's, 1.98, so their edges may be other states than the real ones, or have other shapes.", "The conduction band may be cerium's 4f, which r²SCAN misplaces.", "The magnetic cell is twice as large as the crystal's primitive cell. That folds the bands, so the next band can be the same one, brought from another wavevector.", "The remaining notes are on the crystal's structure and ground state.", "The magnetic order is undecided, since the states that were compared may fill their orbitals differently.", "An earlier run with moments ended about 16 meV per atom below the ground state that is given, in a state of the electrons that the final runs didn't find again. So the crystal's energy is probably too high by about that, and the differences between its magnetic orders are in doubt."]}, "run_times": {"this_property": ["r²SCAN+rVV10 single point with band energies, 7 runs (24 atoms, 60 k-points, spin-polarised): from 93 s (bands at 32 k-points) to 4.9 min (bands at 320 k-points) on 16 vCPUs, summing to 22 min.", "BoltzTraP2, band interpolation and Boltzmann transport (24 atoms, 8 bands, 343 irreducible k-points): 9 s on 4 vCPUs (Intel Xeon).", "Together these used 5.9 vCPU-hours."]}}